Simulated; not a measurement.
{"formula": "Au", "space_group": "P6_3/mmc", "property": "relaxed structure and formation energy", "method": {"name": "r²SCAN", "program": "dft", "known_error": "On elements in our tests, it missed measured volumes by 1.5% on average. Its competing phases and elements may have used one too. Put on one zero, their energies agreed within 0.13 meV per atom in nine of ten, but about one magnetic run in fifty ended in another state."}, "notes": ["A learned potential took the relaxation's first steps, and DFT finished it. No distortion of lower symmetry was looked for, except any that an order of spins or orbitals brings, so the crystal may be unstable against one.", "The values with spin–orbit coupling rest on a further run, with no atom moved. All the others leave it out.", "The hull is built from a list of measured and predicted phases of these elements, in the same method. Most of those were relaxed by a learned potential and then loosely by DFT, which in a few left the potential's cell as it was.", "In our tests the cohesive energies of 22 transition metals missed by 0.4 eV per atom on average, and a compound carries its elements' errors in proportion.", "The states at the Fermi level are averaged over about 0.1 eV.", "The formation energy is relative to fcc Au."], "caution": "Some of these results are doubtful; see the notes after them.", "structure": {"cell": {"a": 2.887, "c": 4.868}, "sites": [["Au", "2c", "1/3", "2/3", 0.25]], "relaxed_in": "r²SCAN", "before_relaxation": {"source": "a calculated one from the Open Quantum Materials Database", "space_group": "P6_3/mmc", "cell": {"a": 2.921, "c": 4.851}, "sites": [["Au", "2c", "1/3", "2/3", 0.25]]}}, "values": {"formation_energy_eV_per_atom": 0.004, "energy_above_hull_meV_per_atom": 4, "cohesive_energy_eV_per_atom": 3.42, "band_gap_eV": 0.0, "states_at_fermi_level_per_eV_per_atom": 0.28, "unenhanced_sommerfeld_coefficient_mJ_per_K2_per_mol_of_atoms": 0.66, "density_g_per_cm3": 18.62, "volume_Å3_per_atom": 17.56, "magnetic_order": "none", "formation_energy_with_spin_orbit_eV_per_atom": 0.005, "band_gap_with_spin_orbit_eV": 0.0, "states_at_fermi_level_with_spin_orbit_per_eV_per_atom": 0.3, "dimensions_of_bonding": 3, "is_polar": false, "nearest_neighbours_Å": {"Au–Au": 2.89}, "neighbours": {"Au": "12 Au (6 at 2.89 and 6 at 2.95 Å) [anticuboctahedron]"}}, "measured": ["Measured on Au (Fm-3m): Sommerfeld coefficient 0.73 mJ/(K²·mol of atoms) (ac calorimetry).", "Measured on Au (Fm-3m): Sommerfeld coefficient 0.729 mJ/(K²·mol of atoms) (critically evaluated literature value).", "Measured on Au (phase not stated): band gap 0 eV (a metal, no gap).", "Measured on Au (Fm-3m): band gap 0 eV (a metal, no gap).", "Measured on Au (Fm-3m): cohesive energy 368 kJ/mol (heat of sublimation).", "Measured on Au (Fm-3m): cohesive energy 87.3 kcal/mol (0 K).", "Measured on Au (fcc, Fm-3m): cohesive energy 3.81 eV per atom.", "Measured on Au (fc cubic, Fm-3m): density 19.3 g/cm³ (293 K).", "Measured on Au (Fm-3m): density 19.32 g/cm³ (cast).", "Measured on Au (ccp, Fm-3m): density 19.32 g/cm³ (293 K).", "Measured: volume 17.77 Å³/atom (diffraction)."], "notes_on_the_results": {"notes": ["Another structure of this formula, one from the Materials Project in space group Fm-3m, lies 4 meV per atom below the crystal, which counts as a tie, and has nearly the same volume.", "The relaxed crystal is itself among the listed phases, and the Materials Project or the COD lists a sample in its space group.", "No lower state came from starting with parallel spins."]}, "run_times": {"relaxation_and_ground_state": ["The learned potential PET-MAD, first guess at the structure, which DFT may not use (2 atoms): 13 s on 4 vCPUs (AMD EPYC).", "r²SCAN single point, 3 runs (2 atoms): from 4 s (320 k-points, spin-polarised) to 6 s (2,025 k-points, light settings) on 4 vCPUs (AMD EPYC), summing to 16 s.", "r²SCAN relaxation, 2 runs (2 atoms, 5 steps): 9 s (2,890 k-points) and 18 s (7,406 k-points) on 4 vCPUs (AMD EPYC).", "r²SCAN single point with band energies (2 atoms, 1,568 k-points, bands at 468 k-points): 7 s on 4 vCPUs (AMD EPYC).", "r²SCAN single point with density of states (2 atoms, 4,800 k-points): 10 s on 4 vCPUs (AMD EPYC).", "r²SCAN+SOC single point with density of states (2 atoms, 4,800 k-points): 10 s on 16 vCPUs (AMD EPYC).", "Together these used 7.5 vCPU-minutes."]}}